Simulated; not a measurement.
{"formula": "U2SbN2", "space_group": "I4/mmm", "property": "electric field gradients and quadrupole couplings", "method": {"name": "r²SCAN", "program": "dft", "known_error": "In our tests on 74 crystals, none a known magnet or with a U, 83 quadrupole couplings lay typically 10% from the measured ones, but small ones can be far off, and in four salts with nearly degenerate d orbitals Fe's Mössbauer splittings were mostly 1.6 to 3 times too large."}, "notes": ["The gradients are for atoms at rest. Vzz is the tensor's principal value of largest size. A coupling is the size of eQVzz/h, for the isotope's tabulated quadrupole moment Q (Stone, IAEA, INDC(NDS)-0833, 2021).", "Spin–orbit coupling is left out, which can move the gradients at and beside U and Sb. In our tests it moved some heavy elements' by next to nothing, and Bi's in Bi₂Se₃ by over half.", "The gradients are those of the magnetic state, whose order, uneven filling of the orbitals or slight distortion can give a site a gradient or an asymmetry that the structure's symmetry forbids. Where it makes a site's atoms differ, the largest is given. An NQR line leaves out the hyperfine field of that order, which would split it.", "The remaining notes are on the crystal's structure and ground state.", "A partly filled 5f shell has several states in r²SCAN, and a calculation can end in one that is up to 0.1 eV per atom above the lowest, with another gap and another ranking of the magnetic orders. In our tests, r²SCAN's volumes for metals with moments on uranium ran from 4% too small to 7% too large. In our tests against measurement, r²SCAN bound U₂N₃ too strongly, by 0.12 to 0.15 eV per atom, though it had UN's formation energy right.", "DFT can miss strong correlation in the 5f bands of uranium, so the real states at the Fermi level may be quite different.", "r²SCAN can give a metal moments that are too large, or that the real one lacks, and can choose the wrong order."], "caution": "Some of these results are doubtful; see the notes after them.", "structure": {"cell": {"a": 3.897, "c": 12.39}, "sites": [["U", "4e", 0, 0, 0.3419], ["Sb", "2a", 0, 0, 0], ["N", "4d", 0, 0.5, 0.25]], "relaxed_in": "r²SCAN", "starting_structure": "a measured one from the Crystallography Open Database"}, "values": {"sites": {"U": {"Vzz_1e21_V_per_m2": null}, "Sb": {"Vzz_1e21_V_per_m2": -2.34, "asymmetry": 0.89, "Vzz_axis": "along c", "isotope": "121Sb", "quadrupole_coupling_size_MHz": 30.7, "highest_NQR_line_MHz": 8.27}, "N": {"Vzz_1e21_V_per_m2": -0.32, "asymmetry": 0.98, "isotope": "14N", "quadrupole_coupling_size_MHz": 0.159, "highest_NQR_line_MHz": 0.158}}}, "ground_state": {"method": "r²SCAN", "program": "dft", "energy_above_hull_meV_per_atom": 0, "magnetic_order": "ferromagnetic"}, "notes_on_the_results": {"notes": ["In 10²¹ V/m², Vzz comes out as +22.8 (asymmetry 0.28) at U. That isn't given as a value, since the f shell may be partly filled, and this calculation can't be relied on for which of its orbitals are filled.", "By Löwdin's projections, Sb's p orbital along the axis of Vzz holds 1.17 electrons, and the two across it 1.18 each on average. These counts move charge from anions to cations, so they compare only between sites with like neighbours, and to about 0.03 electron. In our tests an imbalance of under 0.2 electron followed the gradient poorly.", "At N, a coarser mesh of k-points may change the gradient by up to a quarter, or by 0.04 × 10²¹ V/m² where it is small.", "Where the asymmetry is near 1, Vzz's sign and axis say little.", "The remaining notes are on the crystal's structure and ground state.", "The ground state's moments on uranium are the spins alone, without the orbital moments that spin–orbit coupling brings. The real moments on uranium, and their order, may be quite different, and in many such metals they vanish.", "A distortion to a lower symmetry strains the crystal by up to 0.8%, which is averaged out in the structure that is given.", "Spin–orbit coupling takes the ground state's density of states at the Fermi level from 0.47 to 0.67 per eV per atom. So large a change may come from a sharp peak, and is then unreliable."]}, "run_times": {"this_property": ["r²SCAN single point with electric field gradients, 2 runs (5 atoms, spin-polarised): 46 s (2,048 k-points) and 74 s (3,969 k-points) on 16 vCPUs (AMD EPYC).", "r²SCAN single point (5 atoms, 972 k-points, spin-polarised): 65 s on 4 vCPUs (AMD EPYC).", "Together these used 36 vCPU-minutes."]}}